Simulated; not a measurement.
{"formula": "Sr2ScGaO5", "space_group": "Ima2", "property": "point defect", "of": {"defect": "La on Sr's site"}, "method": {"name": "HSE06 supercell at one k-point, with the atoms held where r²SCAN left them after a search in PBEsol, and corrected for its size", "program": "VASP 6.6.1, with our DFT code for the band gap and the permittivities, and pydefect 0.10.1 for the correction"}, "notes": ["Charges from +1 to −1 were calculated, in a supercell of 90 atoms whose images lie 11.8 Å apart. There, at one mean-value k-point, away from Γ, VASP relaxed eleven defect structures with PBEsol, and then, with r²SCAN, the best at each charge that the defect held. A relaxation stops, often at its first step in the second functional, once it is predicted to gain under 4 meV more in the first or 8 meV in the second, and that gain is counted. One that runs out of steps may have up to 50 meV left. The size correction (after Kumagai and Oba) uses a static permittivity of 12 to 21 by axis.", "This La has its usual valence at a charge of +1, so at −1 the last electrons may be trapped on the host's atoms beside it. Only the nearest neighbours are listed, so longer bonds may be left out.", "The remaining notes are on the crystal's structure and ground state.", "The gap in r²SCAN is typically 20 to 30% too narrow, by our tests."], "caution": "Some of these results are doubtful; see the notes after them.", "structure": {"cell": {"a": 15.112, "b": 5.925, "c": 5.697}, "sites": [["Sr", "8c", 0.1116, 0.0205, 0], ["Sc", "4a", 0, 0, 0.4937], ["Ga", "4b", 0.25, 0.5722, 0.0238], ["O", "4b", 0.25, 0.6592, 0.3447], ["O", "8c", 0.012, 0.7465, 0.2459], ["O", "8c", 0.1441, 0.0663, 0.4721]], "relaxed_in": "r²SCAN", "starting_structure": "a calculated one from the Materials Project"}, "values": {"host_band_gap_eV": 4.5, "stable_charges": [1, -1], "transition_levels": [{"charges": "+1/-1", "above_valence_band_eV": 3.84, "below_conduction_band_eV": 0.67}]}, "ground_state": {"method": "r²SCAN", "program": "our DFT code", "energy_above_hull_meV_per_atom": 0, "magnetic_order": "none"}, "notes_on_the_results": {"notes": ["VASP then ran HSE06 on three of the defect's structures and on the perfect cell, with the atoms held. Those are the states that were stable in r²SCAN or might become so, with any other spin that lay lowest in PBEsol but that neither of the two could hold, and the hybrid hasn't tested any other charge. The valence-band top is the perfect cell's highest level, moved by r²SCAN's step from its k-point to the true top, and the gap of 4.5 eV is HSE06's by our DFT code.", "As the Fermi level rises through the gap, the defect's charge goes from +1 to −1. (+1/−1) lies 3.84 eV above the valence-band top and 0.67 eV below the conduction-band bottom. It takes more than one electron at once (negative U), and there the charge 0 lies 0.64 eV higher by a hydrogen-like estimate.", "Counting from the valence-band top, the study from r²SCAN's energies, in the same gap, has (+1/−1) at 3.80 eV.", "At a charge of +1, it has 7 O at 2.44 to 2.65 Å, where Sr had 7 O at 2.50 to 2.75 Å. At a charge of −1, it has 8 O at 2.22 to 2.85 Å, where Sr had 7 O at 2.50 to 2.75 Å, and one Ga atom has moved 0.9 Å away from the defect's site.", "Where La has a partly filled d or f shell, its levels are less sure, since its structures and spins come from semilocal functionals, and a hybrid too can misplace such a shell. At a charge of −1 the extra electrons spread widely from each of the search's usual starting structures that settled in PBEsol, whose conduction band lies too low. So four distorted starting structures were relaxed again at a k-point where that band lies 0.40 eV higher. The lowest structure that kept those electrons localised was relaxed in r²SCAN at the usual k-point, and kept them there too.", "HSE06 often makes so wide a gap too narrow, by a few tenths of an eV or, in the widest, by over 2 eV, so levels may lie further from one edge or both than is given, and one just inside the true gap may be missed."], "on_the_method": {"known_error": "Twenty donors' levels were 0.13 eV from measured ones on average, but the eight deeper than 0.1 eV were 0.3 off and the worst 1.2."}}, "run_times": {"this_property": ["Our DFT code, r²SCAN single point (18 atoms, 32 k-points): 11 s on 4 vCPUs (AMD EPYC).", "Our DFT code, HSE06 single point (18 atoms, 32 k-points): 54 s on 16 vCPUs (AMD EPYC).", "Our DFT code, r²SCAN single point with band energies (18 atoms, 75 k-points, bands at 4 k-points): 16 s on 4 vCPUs (AMD EPYC).", "Our DFT code, r²SCAN DFPT Γ-point phonons, permittivity and Born charges with their ground state (18 atoms, 32 k-points, further k-points of its own for the field's response): 6.7 min on 4 vCPUs (AMD EPYC 7R43).", "pydefect, finite-size charge corrections, 21 runs: 2 to 3 s each on 4 vCPUs, summing to 52 s.", "Its runs, timed or not, include those on the perfect crystal, and the semilocal search for the defect's structures."]}}